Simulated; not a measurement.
{"formula": "KCr2SnO8", "space_group": "P1", "property": "refractive index and optical absorption", "method": {"name": "r²SCAN+U by independent particles, moved to HSE06's gap, without excitons, local fields, phonons or spin–orbit coupling", "program": "dft", "known_error": "We have no test on magnets, and in our tests on 54 other crystals with direct gaps over 1.2 eV, it missed the refractive index measured below the gap by 3% on average."}, "notes": ["HSE06 can hold up moments and open a false gap in a compound that is really a metal, as many with one d electron or a mixed valence are.", "The onsets share the error of HSE06's gap. In our tests on 44 magnetic insulators of 3d metals, HSE06 missed the measured gap, mostly an edge of absorption, by 0.7 eV on average, and was usually too wide.", "The remaining notes are on the crystal's structure and ground state.", "r²SCAN+U can choose the wrong magnetic order, or give one to a crystal that really has none.", "With a U, an order of the d orbitals can distort a crystal far more than it really does."], "caution": "Some of these results are doubtful; see the notes after them.", "values": {"refractive_index_at_long_wavelengths": 2.1, "electronic_permittivity": 4.39, "refractive_index_at_589_nm": 2.25, "refractive_index_at_589_nm_by_polarisation": {"at 21° from c": 1.5, "at 52° from a": 2.02, "at 29° from b": 3.02}, "birefringence_at_long_wavelengths": 0.171, "birefringence_at_589_nm": 1.516, "abbe_number": null, "onset_of_direct_absorption_at_1_per_μm_eV": 1.87, "onset_above_band_gap_eV": 0.02, "onset_of_direct_absorption_at_10_per_μm_eV": 1.88, "direct_absorption_at_589_nm_per_μm": 20, "efficiency_of_an_ideal_solar_cell_0.5_μm_thick_by_direct_absorption_percent": 16.6}, "structure": {"cell": {"a": 5.16, "b": 5.247, "c": 7.671, "alpha": 88.41, "beta": 88.91, "gamma": 61.38}, "sites": [["K", "1a", 0, 0, 0], ["Cr", "1a", 0.3282, 0.3424, 0.2663], ["Cr", "1a", 0.6399, 0.6619, 0.7353], ["Sn", "1a", 0.9847, 0.9975, 0.5114], ["O", "1a", 0.0763, 0.6676, 0.333], ["O", "1a", 0.2513, 0.0843, 0.3386], ["O", "1a", 0.2939, 0.7164, 0.6768], ["O", "1a", 0.3239, 0.3473, 0.0594], ["O", "1a", 0.6432, 0.7129, 0.9403], ["O", "1a", 0.6637, 0.9397, 0.6226], ["O", "1a", 0.6649, 0.2687, 0.3281], ["O", "1a", 0.9041, 0.3268, 0.6715]], "relaxed_in": "r²SCAN+U (U = 1 eV on Cr)", "starting_structure": "a calculated one from the Alexandria database"}, "ground_state": {"method": "r²SCAN+U", "program": "dft", "energy_above_hull_meV_per_atom": 97, "magnetic_order": "antiferromagnetic"}, "notes_on_the_results": {"notes": ["Every transition is moved up by 1.29 eV, which makes the least direct gap 1.87 eV, as in HSE06. The band gap in HSE06 is 1.85 eV, and without phonons nothing is absorbed between the two.", "The transition across r²SCAN+U's least direct gap is weak: its Kane energy 2|p|²/m is 0.05 eV, as a mean over polarisations. No transition at that point up to 3.0 eV higher has a mean Kane energy of 1 eV. But absorption is strong just above that gap, so the transition across the least direct gap doesn't describe the edge.", "Up to 9 eV, the mean ε₂, smoothed by 0.1 eV, has peaks of 4.4 at 2.0 eV, 0.72 at 3.2 eV, 4.2 at 4.9 eV and 5.4 at 6.6 eV.", "Light of 589 nm lies above the direct gap, so the index there is the real part of a complex one, which we haven't tested and which can change fast with the wavelength. The mean index doesn't rise from 656 nm to 486, where it is 3.23 and 1.80, so it has no Abbe number.", "Sunlight (AM1.5G) offers 18.2 mA/cm² above the band gap of 1.85 eV, of which a film 500 nm thick on a mirror, with no reflection at its front, absorbs 11.7. With only the radiative loss of a perfect absorber with that gap, a film's efficiency would be 16.6%. That is as uncertain as the absorption near the edge.", "The shift exceeds the gap that it corrects, so the strength of the absorption near the edge is uncertain. Where that absorption is strong, the index is uncertain too, even at long wavelengths. In a magnet one shift for all transitions is crude, and those within an ion's own shell, which colour many such crystals, are missing.", "The remaining notes are on the crystal's structure and ground state.", "The crystal's relaxation began in space group P-3 with 12 atoms in the primitive cell, and didn't keep that symmetry.", "In our tests on oxides of tetravalent or pentavalent Cr, so narrow a gap in r²SCAN with a U was typically a quarter of HSE06's. So it may be several times too narrow, though the only one that we could set against measurement was too wide."]}, "run_times": {"this_property": ["HSE06 single point with band energies (24 atoms, 24 k-points, bands at 6 k-points, spin-polarised): 1.8 min on 16 vCPUs (Intel Xeon).", "r²SCAN+U single point with independent-particle optics (24 atoms, 112 k-points, 195 bands, k·p interpolation between the k-points, spin-polarised): 6.2 min on 16 vCPUs (Intel Xeon).", "r²SCAN+U single point with independent-particle optics (24 atoms, 112 k-points, 1 k-point for the optics, 52 empty bands, spin-polarised): 2.8 min on 16 vCPUs (Intel Xeon).", "Together these used 2.9 vCPU-hours."]}}